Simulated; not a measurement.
{"formula": "CoNbTe2", "space_group": "P3m1", "property": "refractive index and optical absorption", "method": {"name": "r²SCAN+rVV10 by independent particles, moved to HSE06's gap, without excitons, local fields, phonons or spin–orbit coupling", "program": "dft", "known_error": "In our tests on 54 crystals with direct gaps over 1.2 eV, it missed the refractive index measured below the gap by 3% on average, while Abbe numbers were about a quarter too high, and absorption near the edge was often only half the measured."}, "notes": ["Local fields would lower the index and the absorption most for light polarised perpendicular to its layers. In our tests on four layered semiconductors, that index less the one within the layers was 0.2 to 0.6 too high, so a large birefringence may be half the real one, and a small one many times too small or of the wrong sign. If p, d or f levels of Te form a band edge, spin–orbit coupling mixes them, which can brighten a weak or forbidden transition, though not one that parity forbids.", "The onsets share the error of HSE06's gap. In our tests on eight compounds of Cr, Fe, Co or Ni without moments, HSE06's gap was always wider than the measured one, by 0.5 to 2.3 eV, about as much as it lay above plain r²SCAN's.", "Coordinates of k are in the reciprocal axes of the conventional cell.", "The remaining notes are on the crystal's structure and ground state.", "Without spin–orbit coupling, a narrow gap in r²SCAN+rVV10 of a compound of Sb, Te, Hg or Tl can be too wide as well as too narrow."], "caution": "Some of these results are doubtful; see the notes after them.", "values": {"refractive_index_at_long_wavelengths": 3.99, "electronic_permittivity": 15.9, "refractive_index_at_589_nm": 4.04, "refractive_index_at_589_nm_by_polarisation": {"across c": 4.33, "along c": 3.44}, "birefringence_at_long_wavelengths": 0.663, "birefringence_at_589_nm": 0.891, "abbe_number": null, "onset_of_direct_absorption_at_1_per_μm_eV": 1.26, "onset_above_band_gap_eV": 0.41, "onset_of_direct_absorption_at_10_per_μm_eV": 1.28, "direct_absorption_at_589_nm_per_μm": 21, "efficiency_of_an_ideal_solar_cell_0.5_μm_thick_by_direct_absorption_percent": 18.9}, "structure": {"cell": {"a": 3.987, "c": 6.887}, "sites": [["Co", "1a", 0, 0, 0], ["Nb", "1b", "1/3", "2/3", 0.1216], ["Te", "1a", 0, 0, 0.3644], ["Te", "1c", "2/3", "1/3", 0.8307]], "relaxed_in": "r²SCAN+rVV10", "starting_structure": "a guess, made by putting other elements into another crystal's structure, and relaxing or resizing it with learned potentials"}, "ground_state": {"method": "r²SCAN+rVV10", "program": "dft", "energy_above_hull_meV_per_atom": 0, "magnetic_order": "none"}, "notes_on_the_results": {"notes": ["Every transition is moved up by 0.41 eV, which makes the least direct gap 1.26 eV, as in HSE06. The band gap in HSE06 is 0.85 eV, and without phonons nothing is absorbed between the two.", "The transition across r²SCAN+rVV10's least direct gap, at a point near k = (0, 0.13, 0.25), is weak: its Kane energy 2|p|²/m is 0.43 eV, as a mean over polarisations (0.30 across c and 0.67 along c). The first transition at that point whose mean Kane energy is 1 eV or more lies 2.21 eV higher. But absorption is strong just above that gap, so the transition across the least direct gap doesn't describe the edge.", "Up to 8 eV, the mean ε₂, smoothed by 0.1 eV, has 5 peaks, of which the lowest in energy and the most prominent are 16 at 1.4 eV, 19 at 3.2 eV, 20 at 4.0 eV and 9.0 at 6.0 eV.", "Light of 589 nm lies above the direct gap, so the index there is the real part of a complex one, which we haven't tested and which can change fast with the wavelength. The mean index rises by 0.4058 from 656 to 486 nm, for an Abbe number of 7.5, which doesn't count, since the crystal absorbs at or near those wavelengths.", "Sunlight (AM1.5G) offers 52.4 mA/cm² above the band gap of 0.85 eV, of which a film 500 nm thick on a mirror, with no reflection at its front, absorbs 37.2 by direct transitions. With only the radiative loss of a perfect absorber with that gap, a film's efficiency would be 18.9%. With so indirect a gap a real film also absorbs with a phonon's help, as silicon does, and could be far more efficient.", "Spin–orbit coupling, which is left out, narrows the least direct gap by 0.08 eV, and may move the onsets by as much.", "If this gap lies between the filled and the empty d levels of Co, HSE06 may overstate it, since in pyrite it sets such levels over 1 eV farther apart than GW does (Zhang and Jiang, 2021, Front. Chem. 9, 747972). The onsets would then be too high, and the index too low."]}, "run_times": {"this_property": ["HSE06 single point with band energies (4 atoms, 196 k-points, bands at 7 k-points): 16 s on 16 vCPUs (AMD EPYC).", "HSE06 single point (4 atoms, 196 k-points): 9 s on 16 vCPUs (AMD EPYC).", "r²SCAN+rVV10 single point with independent-particle optics (4 atoms, 375 k-points, 60 bands, k·p interpolation between the k-points): 37 s on 4 vCPUs (Intel Xeon).", "r²SCAN+rVV10 single point with independent-particle optics (4 atoms, 375 k-points, 1 k-point for the optics, 17 empty bands): 22 s on 4 vCPUs (Intel Xeon).", "Together these used 11 vCPU-minutes."]}}